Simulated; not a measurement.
{"formula": "ScCoNiSn", "space_group": "F-43m", "property": "band gap", "method": {"name": "HSE06, without phonons or spin–orbit coupling", "program": "dft", "known_error": "In our tests HSE06 and r²SCAN disagreed on which magnets are half-metals, as on Co₂MnSi and Co₂FeSi, and we have no test of one spin's gap against measurement."}, "notes": ["HSE06 exaggerates a metal's splitting of the spins, and can make a half-metal of one that really has no such gap, or no moments.", "The remaining notes are on the crystal's structure and ground state.", "r²SCAN puts the magnetic metals Cr, Fe and Co too low in energy beside many of their compounds, so one that has been made can seem unstable, most of all where that element is among its competing phases.", "r²SCAN can give a metal moments that are too large, or that the real one lacks, and can choose the wrong order."], "structure": {"cell": {"a": 6.241}, "sites": [["Sc", "4a", 0, 0, 0], ["Co", "4c", 0.25, 0.25, 0.25], ["Ni", "4d", 0.75, 0.75, 0.75], ["Sn", "4b", 0.5, 0.5, 0.5]], "relaxed_in": "r²SCAN", "starting_structure": "a calculated one from the Materials Project"}, "values": {"band_gap_eV": 0.0, "gap_of_one_spin_eV": 0.65}, "ground_state": {"method": "r²SCAN", "program": "dft", "energy_above_hull_meV_per_atom": 22, "band_gap_eV": 0.0, "band_gap_with_spin_orbit_eV": 0.0, "magnetic_order": "ferromagnetic"}, "notes_on_the_results": {"notes": ["It is a half-metal in HSE06: the minority spin has a gap of 0.65 eV, with the Fermi level about 0.3 eV above the gap's lower edge.", "In r²SCAN it isn't a half-metal."]}, "run_times": {"this_property": ["HSE06 single point with band energies (4 atoms, 6×6×6 k-mesh, bands at 3 k-points, spin-polarised): 25 s on 16 vCPUs (AMD EPYC).", "HSE06 single point (4 atoms, 6×6×6 k-mesh, spin-polarised): 17 s on 16 vCPUs (AMD EPYC).", "Together these used 11 vCPU-minutes."]}}